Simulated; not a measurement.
{"formula": "Ti2Ru3Al", "space_group": "P4/mmm", "property": "Mössbauer parameters", "of": {"nucleus": "99Ru"}, "method": {"name": "r²SCAN", "program": "dft", "known_error": "In our tests its isomer shifts missed 11 measured ones by 0.06 mm/s on average, of a range of 1.9."}, "notes": ["The parameters are for atoms at rest. Velocities are for the γ ray of 89.4 keV. The coupling is eQVzz, for the excited level's tabulated quadrupole moment Q of +231 mb (Stone, IAEA, INDC(NDS)-0833, 2021). A site's number counts its element's sites in the structure's order.", "The isomer shift is against Ru metal, from the density at the nucleus by a straight line that is fitted to the measured shifts of 11 sites. Four of those are complex ions, which we calculated in salts of our own choice. We haven't compared this nucleus's calculated couplings with measured ones."], "structure": {"cell": {"a": 3.048, "c": 9.062}, "sites": [["Ti", "2g", 0, 0, 0.1721], ["Ru", "1c", 0.5, 0.5, 0], ["Ru", "2h", 0.5, 0.5, 0.335], ["Al", "1b", 0, 0, 0.5]], "relaxed_in": "r²SCAN", "starting_structure": "a calculated one from the Alexandria database"}, "values": {"sites": {"Ru1": {"isomer_shift_mm_per_s": 0.03, "quadrupole_coupling_mm_per_s": 0.0, "Vzz_1e21_V_per_m2": 0.007, "asymmetry": 0, "Vzz_axis": "along c"}, "Ru2": {"isomer_shift_mm_per_s": -0.2, "quadrupole_coupling_mm_per_s": -0.29, "Vzz_1e21_V_per_m2": -3.69, "asymmetry": 0, "Vzz_axis": "along c"}}, "mean_isomer_shift_mm_per_s": -0.12}, "ground_state": {"method": "r²SCAN", "program": "dft", "energy_above_hull_meV_per_atom": 11, "magnetic_order": "none"}, "notes_on_the_results": {"notes": ["By Löwdin's projections, Ru1's d orbitals hold 7.43 electrons, and dxy + dx²−y² − (dxz + dyz)/2 − dz² is +0.02, with z along the axis of Vzz; Ru2's d orbitals hold 7.54 electrons, and dxy + dx²−y² − (dxz + dyz)/2 − dz² is −0.06, with z along the axis of Vzz. These counts move charge from anions to cations, so they compare only between sites with like neighbours, and to about 0.03 electron. A positive imbalance makes Vzz more positive, but uneven p orbitals, which aren't counted, often outweigh it."]}, "run_times": {"this_property": ["r²SCAN single point with electric field gradients (6 atoms, 4,704 k-points): 10 s on 16 vCPUs (AMD EPYC).", "r²SCAN single point with electric field gradients (6 atoms, 2,250 k-points): 17 s on 4 vCPUs (AMD EPYC).", "r²SCAN single point (6 atoms, 1,014 k-points): 15 s on 4 vCPUs (AMD EPYC).", "Together these used 4.8 vCPU-minutes."]}}